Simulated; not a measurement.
{"material": "amorphous La₀.₆Ta₀.₄O₁.₉ on GaAs", "family": "amorphous insulators on silicon, germanium and other cubic channels", "design": {"channel": "GaAs", "host": "La", "guest": "Ta", "share": 0.4, "nitrogen": 0}, "what": "one periodic stack of amorphous La₀.₆Ta₀.₄O₁.₉ and GaAs(001), with two interfaces", "formula": "Ga48La24Ta16As40O88", "method": "A stack is periodic, with two abrupt interfaces on GaAs(001), and has no native oxide, interlayer, hydrogen or fixed charge. Both of the channel's faces end in Ga. The insulator has just enough extra anions to take the electrons of the faces' cut bonds. The insulator was melted and quenched between the faces by the learned potential PET-MAD, with every mass set to 25 u, under restraints that keep the channel whole, its back bonds free of anions, the anions apart and the film unpolarised. Then r²SCAN relaxed it for up to about eight steps at one k-point, with the channel's inner planes held, and lined up the two sides by the potentials at their atoms. The insulator's edges are medians over 6 cells of the glass alone, which PET-MAD quenched and r²SCAN relaxed. They are from PBE0 with 1/ε∞ of exact exchange, in one snapshot of PET-MAD's zero-point and 300 K vibrations. The channel's edges are HSE06's at r²SCAN's lattice, with the valence edge raised as spin–orbit coupling raises r²SCAN's. The code is our DFT code, but for the channel's lattice and spin–orbit shift and the glass's ε∞, which are VASP's.", "check_against_measurements": {"summary": "This method failed its check, against internal photoemission from one group on 12 channels and photoemission from seven groups on silicon. Between channels, a change in the insulator's conduction edge over the channel's valence edge was 0.68 eV off (root mean square), where 0.5 was allowed and predicting no change gives 0.70. A change of insulator was 0.69 eV off for electrons, against 0.64, and 0.87 for holes, against 0.92. Without silica, both were about twice as far off as predicting no change. Against internal photoemission, the conduction edges of insulators other than silica lay 0.5 eV too low on silicon, on average, and 0.5 eV too high on germanium. Barriers for holes were 0.7 eV too high on average, and Al₂O₃'s and HfO₂'s on silicon 0.9 to 2.3 eV too high. Nine of the alloy channels weren't compared, SiGe among them. The channel's gap, which the barrier for electrons subtracts, is unchecked, as are the density, the permittivity and the bonds.", "properties": {}}, "caveats": ["The potential feels no long-range field, and it sets where the ions near the interface end up, and so the interface's dipole. Melting eight pairs again in r²SCAN moved their mean barriers by up to 0.7 eV, and the standard errors leave that out.", "A stack has a gap if r²SCAN gives it over 0.3 eV at its one k-point. The others are averaged in, and the mean is unsound if they are the majority.", "By our own rule, a cell is partly crystallised if its cations' strongest Bragg peak is over half a perfect crystal's. Glassy ones have 0.15 to 0.4 of it, and some lie between.", "The hybrid's gaps of these glasses can miss those of real films by about 2 eV either way. Silica's is 9.9 eV against a measured 8.9 (Afanas'ev and Stesmans, 2000)."], "against_photoemission": "This very pair wasn't compared. In the check's AlLaO₃ on GaAs, the insulator's conduction edge over the channel's valence edge is 0.48 eV above one group's measured value, and the barrier for holes is 0.13 eV below what follows from that group's gap of the insulator. This design may miss by another amount.", "this_stack": {"electron_barrier_ev": 2.021, "hole_barrier_ev": 2.621, "r2scan_gap_at_one_k_point_ev": 1.792}, "mean_of_all_stacks": {"electron_barrier_ev": 2.02, "hole_barrier_ev": 2.621, "percent_with_a_gap": 100.0}, "partly_crystallised": false, "strongest_bragg_peak_of_the_cations": 0.211, "mean_atom_of_the_channel_faces": {"bonds_to_insulator_anions": 2.062, "bonds_to_insulator_cations": 0.062, "bonds_along_the_face": 0.0, "share_with_under_four_bonds": 0.0}, "largest_force_left_ev_angstrom": 0.056, "quench_ps": 14.1, "structure_from_learned_potential": {"lattice_angstrom": [[11.336, 0.0, 0.0], [0.0, 11.336, 0.0], [0.0, 0.0, 31.935]], "sites_fractional": [["Ga", 0.0125, 0.0447, 0.4471], ["Ga", 0.2311, 0.2251, 0.4404], ["Ga", 0.006, 0.5138, 0.43], ["Ga", 0.2117, 0.7214, 0.4477], ["Ga", 0.515, 0.9885, 0.4458], ["Ga", 0.8081, 0.3138, 0.4436], ["Ga", 0.5377, 0.537, 0.4507], ["Ga", 0.7548, 0.7336, 0.4503], ["As", 0.1351, 0.3743, 0.3953], ["As", 0.3871, 0.1231, 0.4025], ["As", 0.1185, 0.8814, 0.4048], ["As", 0.375, 0.6266, 0.4066], ["As", 0.6348, 0.3893, 0.4045], ["As", 0.875, 0.1414, 0.4001], ["As", 0.6385, 0.8684, 0.4017], ["As", 0.8709, 0.6368, 0.3951], ["Ga", 0.0031, 0.253, 0.3533], ["Ga", 0.2527, 0.9994, 0.3575], ["Ga", 0.0041, 0.7608, 0.3549], ["Ga", 0.2594, 0.5048, 0.3553], ["Ga", 0.5047, 0.2547, 0.3572], ["Ga", 0.7511, 0.0029, 0.3562], ["Ga", 0.501, 0.7516, 0.3577], ["Ga", 0.7503, 0.5032, 0.3538], ["As", 0.125, 0.125, 0.3106], ["As", 0.375, 0.375, 0.3106], ["As", 0.125, 0.625, 0.3106], ["As", 0.375, 0.875, 0.3106], ["As", 0.625, 0.125, 0.3106], ["As", 0.875, 0.375, 0.3106], ["As", 0.625, 0.625, 0.3106], ["As", 0.875, 0.875, 0.3106], ["Ga", 0.0, 0.0, 0.2662], ["Ga", 0.25, 0.25, 0.2662], ["Ga", 0.0, 0.5, 0.2662], ["Ga", 0.25, 0.75, 0.2662], ["Ga", 0.5, 0.0, 0.2662], ["Ga", 0.75, 0.25, 0.2662], ["Ga", 0.5, 0.5, 0.2662], ["Ga", 0.75, 0.75, 0.2662], ["As", 0.125, 0.375, 0.2219], ["As", 0.375, 0.125, 0.2219], ["As", 0.125, 0.875, 0.2219], ["As", 0.375, 0.625, 0.2219], ["As", 0.625, 0.375, 0.2219], ["As", 0.875, 0.125, 0.2219], ["As", 0.625, 0.875, 0.2219], ["As", 0.875, 0.625, 0.2219], ["Ga", 0.0, 0.25, 0.1775], ["Ga", 0.25, 0.0, 0.1775], ["Ga", 0.0, 0.75, 0.1775], ["Ga", 0.25, 0.5, 0.1775], ["Ga", 0.5, 0.25, 0.1775], ["Ga", 0.75, 0.0, 0.1775], ["Ga", 0.5, 0.75, 0.1775], ["Ga", 0.75, 0.5, 0.1775], ["As", 0.125, 0.125, 0.1331], ["As", 0.375, 0.375, 0.1331], ["As", 0.125, 0.625, 0.1331], ["As", 0.375, 0.875, 0.1331], ["As", 0.625, 0.125, 0.1331], ["As", 0.875, 0.375, 0.1331], ["As", 0.625, 0.625, 0.1331], ["As", 0.875, 0.875, 0.1331], ["Ga", 0.9933, 0.0033, 0.0898], ["Ga", 0.2505, 0.2519, 0.0876], ["Ga", 0.0037, 0.4933, 0.0884], ["Ga", 0.2571, 0.7432, 0.0911], ["Ga", 0.4998, 0.9993, 0.0868], ["Ga", 0.7565, 0.2471, 0.0877], ["Ga", 0.5094, 0.489, 0.0904], ["Ga", 0.7453, 0.7565, 0.0867], ["As", 0.1123, 0.3573, 0.0431], ["As", 0.3817, 0.1298, 0.0405], ["As", 0.1237, 0.8699, 0.0504], ["As", 0.3801, 0.6085, 0.049], ["As", 0.6333, 0.3701, 0.0418], ["As", 0.8745, 0.1209, 0.0405], ["As", 0.6144, 0.8741, 0.0381], ["As", 0.8705, 0.6209, 0.0444], ["Ga", 0.0051, 0.2144, 0.9862], ["Ga", 0.2232, 0.0153, 0.0088], ["Ga", 0.0183, 0.7284, 0.0068], ["Ga", 0.2452, 0.4875, 0.0079], ["Ga", 0.5314, 0.2335, 0.9935], ["Ga", 0.7301, 0.0179, 0.9942], ["Ga", 0.5014, 0.7142, 0.9998], ["Ga", 0.7295, 0.5202, 0.9969], ["O", 0.2621, 0.8512, 0.5764], ["O", 0.9242, 0.4115, 0.4662], ["O", 0.6308, 0.1262, 0.9664], ["O", 0.5393, 0.4012, 0.6204], ["O", 0.9025, 0.0101, 0.8063], ["O", 0.6153, 0.6261, 0.7804], ["La", 0.0398, 0.5062, 0.9235], ["O", 0.4416, 0.4274, 0.7782], ["O", 0.3643, 0.6475, 0.7426], ["La", 0.2255, 0.9603, 0.6428], ["La", 0.5034, 0.2473, 0.7405], ["O", 0.3364, 0.2573, 0.7015], ["La", 0.4666, 0.6639, 0.8818], ["O", 0.1152, 0.1507, 0.4691], ["O", 0.975, 0.3567, 0.572], ["O", 0.7678, 0.253, 0.4971], ["Ta", 0.8873, 0.8828, 0.6275], ["O", 0.8224, 0.8715, 0.8698], ["O", 0.2022, 0.2666, 0.8962], ["O", 0.9211, 0.625, 0.8785], ["La", 0.784, 0.3069, 0.9163], ["O", 0.1553, 0.6201, 0.9872], ["O", 0.3822, 0.7053, 0.9574], ["La", 0.8363, 0.2203, 0.797], ["O", 0.9133, 0.0186, 0.4951], ["O", 0.9335, 0.8302, 0.6791], ["O", 0.403, 0.167, 0.9085], ["O", 0.6207, 0.8999, 0.8153], ["O", 0.1656, 0.8934, 0.8001], ["Ta", 0.7687, 0.0915, 0.5089], ["O", 0.1507, 0.2162, 0.6405], ["O", 0.682, 0.223, 0.6911], ["O", 0.3005, 0.4251, 0.5659], ["O", 0.5672, 0.8245, 0.9094], ["O", 0.8689, 0.7541, 0.7991], ["La", 0.3517, 0.2723, 0.6309], ["O", 0.3686, 0.891, 0.7693], ["O", 0.3608, 0.6769, 0.8197], ["O", 0.3853, 0.4397, 0.8732], ["O", 0.134, 0.5596, 0.6498], ["O", 0.0846, 0.5844, 0.558], ["Ta", 0.5097, 0.5525, 0.7463], ["O", 0.217, 0.7911, 0.4994], ["La", 0.2914, 0.6382, 0.5959], ["La", 0.6927, 0.3608, 0.5665], ["O", 0.4187, 0.6901, 0.5339], ["O", 0.7886, 0.9344, 0.9467], ["O", 0.6237, 0.633, 0.9758], ["La", 0.0118, 0.9268, 0.7387], ["O", 0.7292, 0.8553, 0.6046], ["Ta", 0.3727, 0.8446, 0.5306], ["O", 0.1478, 0.0362, 0.7087], ["La", 0.0848, 0.4138, 0.5191], ["O", 0.8018, 0.0328, 0.653], ["La", 0.2178, 0.0615, 0.9091], ["La", 0.7867, 0.5527, 0.8213], ["O", 0.7344, 0.5187, 0.6624], ["La", 0.5603, 0.008, 0.8894], ["Ta", 0.3064, 0.0125, 0.8085], ["Ta", 0.3607, 0.3341, 0.9163], ["O", 0.0956, 0.6071, 0.4667], ["O", 0.9395, 0.75, 0.5946], ["La", 0.5606, 0.843, 0.7412], ["O", 0.8059, 0.5034, 0.9462], ["La", 0.6572, 0.7149, 0.551], ["O", 0.9389, 0.3474, 0.6802], ["Ta", 0.2556, 0.754, 0.7797], ["O", 0.3901, 0.0713, 0.629], ["La", 0.0231, 0.7608, 0.5263], ["Ta", 0.8739, 0.0225, 0.9037], ["Ta", 0.7861, 0.8938, 0.8088], ["Ta", 0.556, 0.543, 0.6516], ["La", 0.1304, 0.2546, 0.7126], ["O", 0.4793, 0.2452, 0.5541], ["O", 0.5109, 0.8977, 0.5599], ["O", 0.1366, 0.1198, 0.9763], ["O", 0.5699, 0.4341, 0.7089], ["O", 0.7813, 0.3126, 0.6253], ["O", 0.7643, 0.9131, 0.745], ["O", 0.0955, 0.4297, 0.8546], ["O", 0.6326, 0.6484, 0.4742], ["O", 0.4979, 0.3421, 0.9511], ["O", 0.3756, 0.5321, 0.6643], ["O", 0.0301, 0.9695, 0.8928], ["La", 0.7562, 0.7172, 0.9219], ["O", 0.0374, 0.7674, 0.9507], ["O", 0.4061, 0.9223, 0.4793], ["O", 0.9587, 0.2002, 0.8673], ["O", 0.0641, 0.2781, 0.789], ["O", 0.2857, 0.3153, 0.4866], ["O", 0.5328, 0.6492, 0.6093], ["O", 0.6585, 0.6155, 0.8707], ["O", 0.1647, 0.7387, 0.7289], ["O", 0.5141, 0.4542, 0.5024], ["O", 0.2773, 0.7504, 0.6572], ["O", 0.7657, 0.5449, 0.5693], ["Ta", 0.0946, 0.2624, 0.8468], ["O", 0.8949, 0.1362, 0.9452], ["La", 0.9391, 0.539, 0.6122], ["O", 0.2134, 0.7133, 0.8963], ["Ta", 0.3988, 0.3587, 0.5259], ["O", 0.6771, 0.1289, 0.7644], ["O", 0.8286, 0.7671, 0.4999], ["O", 0.7856, 0.3662, 0.8489], ["O", 0.1974, 0.4802, 0.7318], ["O", 0.2582, 0.9132, 0.9608], ["La", 0.2525, 0.4835, 0.8054], ["La", 0.5922, 0.0104, 0.6145], ["La", 0.0305, 0.7819, 0.8554], ["O", 0.1393, 0.6597, 0.8073], ["O", 0.9784, 0.3405, 0.9506], ["O", 0.6356, 0.0359, 0.483], ["O", 0.8992, 0.1154, 0.727], ["O", 0.5576, 0.6626, 0.6992], ["O", 0.7881, 0.3844, 0.748], ["O", 0.3635, 0.9583, 0.8586], ["La", 0.9509, 0.1955, 0.6187], ["O", 0.2654, 0.4275, 0.9541], ["O", 0.5909, 0.99, 0.6933], ["Ta", 0.7757, 0.3694, 0.6885], ["O", 0.4026, 0.1298, 0.7902], ["Ta", 0.7426, 0.0674, 0.7115], ["Ta", 0.2341, 0.607, 0.6928], ["Ta", 0.2205, 0.7516, 0.9513], ["O", 0.7465, 0.1052, 0.8765], ["O", 0.1879, 0.1154, 0.8332], ["O", 0.0103, 0.9857, 0.6099], ["O", 0.7461, 0.1052, 0.5655]]}, "structure_after_r2scan": {"lattice_angstrom": [[11.336, 0.0, 0.0], [0.0, 11.336, 0.0], [0.0, 0.0, 31.935]], "sites_fractional": [["Ga", 0.0087, 0.0396, 0.4453], ["Ga", 0.2252, 0.2247, 0.4392], ["Ga", 0.0015, 0.5114, 0.4285], ["Ga", 0.2039, 0.7196, 0.4474], ["Ga", 0.5079, 0.9887, 0.4446], ["Ga", 0.8032, 0.3108, 0.443], ["Ga", 0.5314, 0.5375, 0.4503], ["Ga", 0.747, 0.7358, 0.4496], ["As", 0.1317, 0.3734, 0.3941], ["As", 0.3841, 0.1249, 0.402], ["As", 0.1156, 0.8794, 0.4037], ["As", 0.3705, 0.6271, 0.4066], ["As", 0.6314, 0.3895, 0.4042], ["As", 0.872, 0.1406, 0.399], ["As", 0.6331, 0.869, 0.4007], ["As", 0.8667, 0.6373, 0.395], ["Ga", 0.0013, 0.2515, 0.3528], ["Ga", 0.2515, 0.9985, 0.3576], ["Ga", 0.0023, 0.7587, 0.3545], ["Ga", 0.2587, 0.5042, 0.3553], ["Ga", 0.5043, 0.2549, 0.3573], ["Ga", 0.7496, 0.0016, 0.3561], ["Ga", 0.4984, 0.7495, 0.3575], ["Ga", 0.7485, 0.5019, 0.3539], ["As", 0.125, 0.125, 0.3106], ["As", 0.375, 0.375, 0.3106], ["As", 0.125, 0.625, 0.3106], ["As", 0.375, 0.875, 0.3106], ["As", 0.625, 0.125, 0.3106], ["As", 0.875, 0.375, 0.3106], ["As", 0.625, 0.625, 0.3106], ["As", 0.875, 0.875, 0.3106], ["Ga", 0.0, 0.0, 0.2662], ["Ga", 0.25, 0.25, 0.2662], ["Ga", 0.0, 0.5, 0.2662], ["Ga", 0.25, 0.75, 0.2662], ["Ga", 0.5, 0.0, 0.2662], ["Ga", 0.75, 0.25, 0.2662], ["Ga", 0.5, 0.5, 0.2662], ["Ga", 0.75, 0.75, 0.2662], ["As", 0.125, 0.375, 0.2219], ["As", 0.375, 0.125, 0.2219], ["As", 0.125, 0.875, 0.2219], ["As", 0.375, 0.625, 0.2219], ["As", 0.625, 0.375, 0.2219], ["As", 0.875, 0.125, 0.2219], ["As", 0.625, 0.875, 0.2219], ["As", 0.875, 0.625, 0.2219], ["Ga", 0.0, 0.25, 0.1775], ["Ga", 0.25, 0.0, 0.1775], ["Ga", 0.0, 0.75, 0.1775], ["Ga", 0.25, 0.5, 0.1775], ["Ga", 0.5, 0.25, 0.1775], ["Ga", 0.75, 0.0, 0.1775], ["Ga", 0.5, 0.75, 0.1775], ["Ga", 0.75, 0.5, 0.1775], ["As", 0.125, 0.125, 0.1331], ["As", 0.375, 0.375, 0.1331], ["As", 0.125, 0.625, 0.1331], ["As", 0.375, 0.875, 0.1331], ["As", 0.625, 0.125, 0.1331], ["As", 0.875, 0.375, 0.1331], ["As", 0.625, 0.625, 0.1331], ["As", 0.875, 0.875, 0.1331], ["Ga", 0.9931, 0.0026, 0.0897], ["Ga", 0.2503, 0.2515, 0.087], ["Ga", 0.0043, 0.4924, 0.0885], ["Ga", 0.2559, 0.7443, 0.0911], ["Ga", 0.5, 0.9994, 0.0859], ["Ga", 0.756, 0.2464, 0.0873], ["Ga", 0.5091, 0.4893, 0.09], ["Ga", 0.7452, 0.7559, 0.0864], ["As", 0.1088, 0.3547, 0.043], ["As", 0.3808, 0.1301, 0.0393], ["As", 0.121, 0.8675, 0.05], ["As", 0.3771, 0.6088, 0.0494], ["As", 0.6312, 0.3682, 0.0412], ["As", 0.8738, 0.1182, 0.0406], ["As", 0.6134, 0.8708, 0.0375], ["As", 0.8716, 0.6193, 0.0443], ["Ga", 0.0, 0.2092, 0.9845], ["Ga", 0.2212, 0.0129, 0.0086], ["Ga", 0.0196, 0.7243, 0.0057], ["Ga", 0.2453, 0.4838, 0.009], ["Ga", 0.5346, 0.2288, 0.9914], ["Ga", 0.7327, 0.0122, 0.9936], ["Ga", 0.4978, 0.71, 0.9988], ["Ga", 0.7296, 0.5182, 0.9973], ["O", 0.2499, 0.8565, 0.5743], ["O", 0.9197, 0.4083, 0.4642], ["O", 0.6319, 0.1181, 0.9668], ["O", 0.5227, 0.398, 0.6202], ["O", 0.8928, 0.0098, 0.8048], ["O", 0.6008, 0.6185, 0.7804], ["La", 0.0187, 0.5087, 0.9244], ["O", 0.4186, 0.4211, 0.7776], ["O", 0.3403, 0.6351, 0.74], ["La", 0.2093, 0.9675, 0.64], ["La", 0.4846, 0.2426, 0.7388], ["O", 0.3169, 0.2592, 0.6996], ["La", 0.4541, 0.6544, 0.8783], ["O", 0.1151, 0.141, 0.4668], ["O", 0.9605, 0.3599, 0.5708], ["O", 0.7611, 0.249, 0.4959], ["Ta", 0.8687, 0.8822, 0.6265], ["O", 0.8144, 0.8729, 0.8689], ["O", 0.2094, 0.2618, 0.8951], ["O", 0.9073, 0.6256, 0.8776], ["La", 0.7671, 0.3038, 0.9159], ["O", 0.1556, 0.611, 0.9849], ["O", 0.3791, 0.6937, 0.956], ["La", 0.8242, 0.2173, 0.7975], ["O", 0.91, 0.0144, 0.4932], ["O", 0.9215, 0.8234, 0.6764], ["O", 0.4047, 0.154, 0.9131], ["O", 0.6123, 0.8942, 0.814], ["O", 0.1531, 0.8876, 0.799], ["Ta", 0.7645, 0.0869, 0.507], ["O", 0.1366, 0.2016, 0.6378], ["O", 0.6654, 0.2202, 0.6909], ["O", 0.2858, 0.4296, 0.5637], ["O", 0.5578, 0.817, 0.9094], ["O", 0.8624, 0.7537, 0.7979], ["La", 0.3341, 0.2756, 0.6289], ["O", 0.357, 0.8829, 0.7683], ["O", 0.352, 0.6699, 0.8159], ["O", 0.3904, 0.435, 0.8759], ["O", 0.115, 0.5615, 0.6461], ["O", 0.072, 0.5927, 0.5567], ["Ta", 0.4903, 0.5473, 0.7472], ["O", 0.2059, 0.7926, 0.4983], ["La", 0.273, 0.6414, 0.5937], ["La", 0.6766, 0.3575, 0.5652], ["O", 0.4094, 0.6936, 0.5327], ["O", 0.7868, 0.9306, 0.9456], ["O", 0.6237, 0.6306, 0.9776], ["La", 0.997, 0.9159, 0.7369], ["O", 0.7085, 0.8548, 0.6058], ["Ta", 0.3623, 0.8478, 0.5289], ["O", 0.1303, 0.0307, 0.7073], ["La", 0.0757, 0.4225, 0.5191], ["O", 0.7915, 0.0307, 0.6533], ["La", 0.2189, 0.0556, 0.9091], ["La", 0.7749, 0.5517, 0.8203], ["O", 0.7168, 0.5122, 0.6617], ["La", 0.5555, 0.0015, 0.8903], ["Ta", 0.2919, 0.0061, 0.8074], ["Ta", 0.37, 0.3263, 0.9175], ["O", 0.0918, 0.6033, 0.465], ["O", 0.912, 0.7483, 0.5917], ["La", 0.5505, 0.839, 0.7406], ["O", 0.8026, 0.501, 0.9461], ["La", 0.6445, 0.7147, 0.5511], ["O", 0.926, 0.3466, 0.6758], ["Ta", 0.2437, 0.7469, 0.7781], ["O", 0.3792, 0.0763, 0.6281], ["La", 0.0094, 0.7748, 0.527], ["Ta", 0.8695, 0.0235, 0.902], ["Ta", 0.7776, 0.8921, 0.808], ["Ta", 0.5351, 0.5406, 0.6514], ["La", 0.1124, 0.2464, 0.7107], ["O", 0.4629, 0.2459, 0.5529], ["O", 0.4992, 0.9029, 0.5581], ["O", 0.1318, 0.1135, 0.9758], ["O", 0.5486, 0.4316, 0.7091], ["O", 0.761, 0.3009, 0.6241], ["O", 0.755, 0.9124, 0.7439], ["O", 0.0857, 0.4258, 0.8583], ["O", 0.6255, 0.6497, 0.4728], ["O", 0.5241, 0.3314, 0.9452], ["O", 0.3553, 0.5316, 0.6607], ["O", 0.0248, 0.9677, 0.8931], ["La", 0.744, 0.7166, 0.9209], ["O", 0.0356, 0.7565, 0.949], ["O", 0.3967, 0.9211, 0.4766], ["O", 0.9514, 0.1951, 0.8662], ["O", 0.0865, 0.2866, 0.7909], ["O", 0.2739, 0.3168, 0.4853], ["O", 0.5206, 0.6468, 0.6088], ["O", 0.6482, 0.6106, 0.8702], ["O", 0.1463, 0.7345, 0.7277], ["O", 0.5055, 0.4542, 0.5015], ["O", 0.2558, 0.7511, 0.6552], ["O", 0.7454, 0.5413, 0.5679], ["Ta", 0.0922, 0.2587, 0.8497], ["O", 0.8854, 0.1337, 0.9452], ["La", 0.9222, 0.5407, 0.6111], ["O", 0.2139, 0.7212, 0.8937], ["Ta", 0.3864, 0.3613, 0.5245], ["O", 0.6645, 0.1284, 0.7649], ["O", 0.8189, 0.7719, 0.4992], ["O", 0.7754, 0.3647, 0.8484], ["O", 0.1685, 0.477, 0.7269], ["O", 0.2566, 0.9057, 0.962], ["La", 0.2208, 0.472, 0.7983], ["La", 0.5785, 0.0144, 0.6138], ["La", 0.0224, 0.7801, 0.8554], ["O", 0.1257, 0.6545, 0.8063], ["O", 0.9727, 0.3359, 0.95], ["O", 0.6309, 0.0343, 0.4808], ["O", 0.886, 0.1193, 0.7268], ["O", 0.5365, 0.6584, 0.6995], ["O", 0.7796, 0.3789, 0.7459], ["O", 0.3597, 0.9585, 0.857], ["La", 0.9349, 0.1928, 0.6153], ["O", 0.2902, 0.4081, 0.9602], ["O", 0.5789, 0.9886, 0.6933], ["Ta", 0.7627, 0.3644, 0.6865], ["O", 0.3772, 0.127, 0.7856], ["Ta", 0.73, 0.0674, 0.7118], ["Ta", 0.2133, 0.6074, 0.6899], ["Ta", 0.2201, 0.746, 0.9497], ["O", 0.7387, 0.1051, 0.8748], ["O", 0.1763, 0.1052, 0.8355], ["O", 0.9907, 0.9799, 0.605], ["O", 0.7417, 0.0991, 0.5637]]}, "definitions": "The barrier for holes is the channel's valence edge less the insulator's, and that for electrons is the insulator's conduction edge less the channel's. By our own rule, the glass's valence edge passes over one filled level for every 20 anions, which in oxides usually puts it 0.2 to 0.7 eV under the highest, and with nitrogen can put it further. Its conduction edge passes over up to as many empty levels that are spread over fewer than ten atoms.", "run_times": ["r²SCAN and HSE06 on the channel's crystal in our DFT code (8 atoms): 46 s on 16 vCPUs (Intel Xeon).", "melt, quench and vibrations of the glass with PET-MAD, 6 runs (93 atoms): 707 to 1,874 s each on 4 vCPUs (AMD EPYC, Intel Xeon).", "r²SCAN relaxation of the glass in our DFT code, 6 runs (93 atoms): 169 to 746 s each on 16 vCPUs (AMD EPYC, Intel Xeon).", "levels of the glass in our DFT code, once with HSE06 and twice with dielectric-dependent PBE0, 6 runs (93 atoms): 213 to 417 s each on 16 vCPUs (AMD EPYC, Intel Xeon).", "melt and quench of the insulator on the channel with PET-MAD, 10 runs (216 atoms): 436 to 1,145 s each on 16 vCPUs (AMD EPYC, Intel Xeon).", "r²SCAN relaxation of the stack in our DFT code, 10 runs (216 atoms): 222 to 1,142 s each on 16 vCPUs (AMD EPYC, Intel Xeon)."]}